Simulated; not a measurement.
{"formula": "VFePd6", "space_group": "P4/mmm", "property": "optical response and colour of a metal", "method": {"name": "r²SCAN", "program": "dft", "known_error": "In our tests on 21 metals, its reflectance near 633 nm missed the measured one by 4 percentage points in the median, but by 19 to 28 in copper, TiN and AuAl₂, and in an earlier test by 38 in VN."}, "notes": ["The spectrum is that of independent particles, without local fields or spin–orbit coupling. The free electrons' damping isn't calculated, but taken as 0.1 eV. The transitions between bands are smeared by 0.1 eV, and their lifetimes, which would smooth peaks and dips, are left out.", "A reflectance is a flat surface's at normal incidence, and the colour is that of its mirror reflection in daylight. They and ε are means over polarisations. The film is free-standing and has that mean ε, and the sunlight is AM1.5G. The sphere is far smaller than the wavelength, and a value for a range is a mean over photon energy. The dip is the lowest clear local minimum from 390 to 750 nm, and its place is only rough.", "These are the figures of the magnetic order that is given, and can change much with that order. The plasma energy and colour can be far off if the moments are false.", "The lowest plasmon is taken as the first energy at which ε₁ rises through zero with an ε₂ under 2, or under 5 if that zero is sharp. The strongest peak of energy loss can lie far higher. Over 8 eV ε₁ often grazes zero, so the plasmon can be many eV wide, and another zero could have counted. Its energy hasn't been tested against measurement.", "The remaining notes are on the crystal's structure and ground state.", "r²SCAN puts the magnetic metals Cr, Fe and Co too low in energy beside many of their compounds, so one that has been made can seem unstable, most of all where that element is among its competing phases.", "r²SCAN can give a metal moments that are too large, or that the real one lacks, and can choose the wrong order."], "values": {"unscreened_plasma_energy_of_free_electrons_eV": 3.52, "least_unscreened_plasma_energy_over_polarisations_eV": 2.17, "polarisation_of_plasmon_and_onset": "across c", "lowest_plasmon_eV": 8.24, "interband_onset_eV": null, "reflectance_percent": {"450 nm": 67, "550 nm": 63, "633 nm": 66, "650 nm": 67}, "permittivity_at_633_nm": {"ε1": -9.4, "ε2": 30}, "dip_in_reflectance": {"wavelength_nm": 570, "reflectance_percent": 62}, "interband_ε2": {"0.5 eV": 53, "0.75 eV": 60, "1 eV": 57, "1.25 eV": 58, "1.5 eV": 60, "2 eV": 29, "3 eV": 16, "5 eV": 5.3}, "plasmonic_quality_−ε1/ε2_at_633_nm": 0.31, "colour_CIELAB": {"L*": 84, "a*": 1, "b*": -2, "C*": 3}, "sunlight_absorbed_by_an_opaque_piece_percent": 33, "daylight_through_a_10_nm_film_percent": 14, "width_of_hyperbolic_range_eV": 0.0, "absorption_of_a_small_sphere_in_water_um2_per_um3": {"400 to 700 nm": 10, "700 to 1350 nm": 2.6}, "mean_interband_ε2_from_800_to_2500_nm": 58}, "structure": {"cell": {"a": 3.857, "c": 7.767}, "sites": [["V", "1a", 0, 0, 0], ["Fe", "1b", 0, 0, 0.5], ["Pd", "1c", 0.5, 0.5, 0], ["Pd", "1d", 0.5, 0.5, 0.5], ["Pd", "4i", 0, 0.5, 0.2495]], "relaxed_in": "r²SCAN", "starting_structure": "a calculated one from the Alexandria database"}, "ground_state": {"method": "r²SCAN", "program": "dft", "energy_above_hull_meV_per_atom": 1, "magnetic_order": "ferromagnetic"}, "notes_on_the_results": {"notes": ["The free electrons' plasma energy is 3.52 eV (4.0 across c and 2.2 along c). The plasmon is given for light polarised across c, where the crystal conducts best. That polarisation's ε₁ first rises through zero at 0.57 eV, but with an ε₂ of 61 that is too damped to count as a plasmon. The lowest zero that is sharp, or has little loss, is the plasmon at 8.24 eV.", "Up to 8 eV, the mean ε₂ of the transitions between bands has a local peak of 64 at 1.4 eV. For light polarised across c, the ε₂ of the transitions between bands is already over 1 at 0.3 eV, the lowest energy that is looked at, so no onset is given. A clear window, in which it stays under 1 just above the plasmon, is looked for only where the plasmon lies under 5 eV.", "The absorption of a small sphere of it in water has no strong, clear peak between 0.5 and 5 eV, but rises to 100 μm² per μm³ by 5 eV. The sphere's plasmon needs ε₁ near −3.5 and a small ε₂.", "From 0.3 eV, the lowest energy that is looked at, to 0.56 eV, ε₁ is negative for one polarisation and positive for another, and that is the widest of several such stretches. But to count as hyperbolic it has to be larger in size than ε₂ in both, and no such range is 0.05 eV wide. Within that stretch it comes nearest at 0.30 eV, where ε is −82 + 125i across c and 47 + 71i along c."]}, "run_times": {"this_property": ["r²SCAN single point with independent-particle optics (8 atoms, 810 k-points, 405-point k-mesh for the optics, 149 bands, k·p interpolation between the k-points, spin-polarised): 3.3 min on 4 vCPUs (AMD EPYC)."]}}